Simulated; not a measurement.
{"formula": "Sr2IrPt3Al4", "space_group": "P-4m2", "property": "phonon-limited electrical resistivity", "method": {"name": "Harmonic phonons and their coupling to the electrons by linear response in PBEsol, with spin–orbit coupling, and then the Boltzmann equation, whose result our own script scales to the converged plasma energy", "program": "dft", "known_error": "In our tests on 16 heavy metals it gave 0.6 to 1.3 times the measured resistivities, and typically 0.85 times."}, "notes": ["The mesh of phonons stands for a supercell 12 Å wide. The electrons' smearing of 0.4 eV, with which the phonons were calculated, can hide a weak charge-density wave. For the sums over the Fermi surface, the phonons and their coupling were interpolated onto a much denser mesh.", "The resistivity that is given without an axis is the inverse of the conductivity's mean over directions, the mean free path is a mean too, and the plasma energy a root mean square.", "In our tests on 19 superconductors, which were without spin–orbit coupling, λ in PBEsol missed the value inferred from experiment by a factor of 1.4 on average.", "It's in PBEsol since we don't run r²SCAN's linear response with spin–orbit coupling."], "caution": "Some of these results are doubtful; see the notes after them.", "values": {"resistivity_300K_microohm_cm": 28, "resistivity_by_axis_300K_microohm_cm": {"a": 24, "c": 41}, "resistivity_rise_300K_percent_per_K": 0.36, "resistivity_77K_microohm_cm": 4.9, "resistivity_of_8nm_wire_along_best_of_three_axes_300K_microohm_cm": 39, "current_weighted_mean_free_path_300K_nm": 7.1, "drude_lifetime_300K_fs": 13, "electronic_thermal_conductivity_by_wiedemann_franz_300K_W_per_m_K": 26, "plasma_energy_eV": 3.7, "plasma_energy_by_axis_eV": {"a": 4.0, "c": 3.1}, "root_mean_square_fermi_speed_1e6_m_per_s": 0.46, "states_of_both_spins_at_fermi_level_per_eV_per_atom": 0.48, "electron_phonon_coupling_lambda": 0.34, "transport_electron_phonon_coupling": 0.35, "phonon_energy_below_which_half_of_the_transport_coupling_lies_meV": 12, "phonon_energy_below_which_half_of_the_resistivity_at_77K_lies_meV": 9.5}, "structure": {"cell": {"a": 4.316, "c": 10.407}, "sites": [["Sr", "2g", 0, 0.5, 0.2433], ["Ir", "1a", 0, 0, 0], ["Pt", "1b", 0.5, 0.5, 0], ["Pt", "2g", 0, 0.5, 0.6304], ["Al", "1c", 0.5, 0.5, 0.5], ["Al", "1d", 0, 0, 0.5], ["Al", "2g", 0, 0.5, 0.8792]], "relaxed_in": "r²SCAN", "starting_structure": "a calculated one from the Alexandria database"}, "ground_state": {"method": "r²SCAN", "program": "dft", "energy_above_hull_meV_per_atom": 14, "magnetic_order": "none"}, "notes_on_the_results": {"notes": ["The values aren't for the structure given, but for the one to which it relaxes again in PBEsol without spin–orbit coupling, where its volume is 1.7% smaller.", "The density of states is averaged over much less than 0.1 eV, and a mean over that range differs from it.", "In μΩ cm, the resistivity is 1207 times the transport coupling, λ_tr, over the square of the plasma energy in eV, times 0.95 for how fully 300 K excites the phonons, and times 0.96 for the rest: the current favours the states that scatter least, and the bands change within kT of the Fermi level. The rise with temperature and the value at 77 K are by Ziman's formula, which at 77 K lay 10 to 80% above the full Boltzmann equation in our tests.", "The wire is a square one along a, the best of three directions at right angles, whose walls scatter every electron diffusely. Wires in other directions may differ: in our two tests on cubic metals, they gave up to 7% more in NiAl, and about twice as much in ReO₃.", "The mean free path isn't scaled to the converged plasma energy, and its convergence with the mesh for the Fermi surface wasn't checked. With an eighth of the points on the mesh for the Fermi surface, the resistivity comes out within 1%, and the wire's differs by under 1%. The full mesh's density of states is within 3% of the converged one. The phonons' own mesh wasn't refined. At q = (0, 0, 0.5), q = (0.5, 0, 0.5) and q = (0.5, 0.5, 0.5) in the reciprocal axes of the cell that is given, where a distortion would double the primitive cell, the phonons are merely interpolated, so an instability there could be missed."]}, "run_times": {"this_property": ["PBEsol single point, 2 runs (10 atoms): 9 s (64 k-points) and 14 s (486 k-points) on 4 vCPUs (Intel Xeon).", "PBEsol relaxation (10 atoms, 196 k-points, 5 steps): 24 s on 4 vCPUs (Intel Xeon).", "PBEsol+SOC DFPT electron–phonon coupling with its ground state, Boltzmann resistivity and Eliashberg equations (10 atoms, 216 k-points, 8-point q-mesh, 4,096-point fine k- and q-mesh): 1.9 h on 60 vCPUs (Intel Xeon).", "Together these used 115 vCPU-hours."]}}